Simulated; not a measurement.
{"formula": "Ca3N2", "space_group": "R-3c", "property": "lattice thermal conductivity", "of": {"temperature_K": 300}, "method": {"name": "the phonons' Boltzmann equation with three-phonon, four-phonon and isotope scattering, and wave-like tunnelling between branches, on forces from r²SCAN", "program": "The DFT code, phono3py 4.13 and FourPhonon 1.3, with our own scripts for the force constants", "known_error": "In our test of r²SCAN near 300 K on 44 crystals that are bonded in three dimensions, it lay typically 13% above single crystals' measured values and 50% above polycrystals', and one in ten was off by a factor of 2."}, "notes": ["The conductivity is a mean over directions, for the perfect lattice as it is at 0 K, whether or not that survives to this temperature.", "The force constants were fitted to the forces in 96 randomly displaced supercells, with Born charges found by perturbation theory with r²SCAN.", "The strongest bonds set the cubic forces' share, which says little of a loosely held atom.", "The carriers' medians are weighted by the heat that each mode carries, and that of the free path needn't be the product of the other two. These medians follow whichever modes still carry the heat, so more scattering can raise them.", "Branches are counted from the lowest at each wavevector.", "The phonons' mesh has 1,089 wavevectors, and a listed mode's share of the heat is that of all its equivalent wavevectors together. The modes nearest Γ also stand for the longer waves that the mesh misses, so their shares, and those of the lowest frequencies, depend on the mesh.", "Tunnelling between branches is in the conductivity, and is left out of the shares of the heat and of the medians.", "The grains' walls are taken to scatter every phonon. The values by axis within one grain have the bulk crystal's tunnelling.", "Wavevectors q are in the reciprocal axes of the conventional cell.", "The remaining notes are on the crystal's structure and ground state.", "A real form can lie above another if it is made at high pressure or temperature. DFT can also misrank two forms, as r²SCAN puts rutile above anatase, and hcp Co above bcc.", "The gap in r²SCAN is typically 20 to 30% too narrow, by our tests."], "caution": "The crystal's structure or ground state is in some doubt; see the notes after the results.", "structure": {"cell": {"a": 6.162, "c": 16.507}, "sites": [["Ca", "18e", 0.2991, 0, 0.25], ["N", "12c", 0, 0, 0.1461]], "relaxed_in": "r²SCAN", "starting_structure": "a calculated one from the Materials Project"}, "values": {"conductivity_W_per_m_K": 7.5, "conductivity_by_axis_W_per_m_K": {"a": 7.0, "b": 7.0, "c": 8.2}, "isotopically_pure_conductivity_W_per_m_K": 7.5, "conductivity_in_100_nm_grains_W_per_m_K": 5.0, "conductivity_by_axis_within_one_100_nm_grain_W_per_m_K": {"a": 4.7, "b": 4.7, "c": 5.7}, "frequency_below_which_heat_is_carried_in_100_nm_grains_cm-1": {"50%": 106, "90%": 259}, "percent_of_heat_by_the_lowest_three_branches_in_100_nm_grains": 60, "lattice_thermal_diffusivity_mm2_per_s": 3.8, "isochoric_heat_capacity_MJ_per_m3_K": 1.97, "heat_carriers": {"median_free_path_nm": 36, "median_speed_km_per_s": 3.6, "median_lifetime_ps": 8.5, "percent_of_heat_capacity_that_carries_half_the_heat": 1.1}, "frequency_below_which_heat_is_carried_cm-1": {"50%": 80, "90%": 236}, "percent_of_heat_by_frequency_cm-1": {"0 to 50": 30, "50 to 100": 33, "100 to 150": 13, "150 to 200": 6, "200 to 250": 10, "250 to 300": 4, "over 300": 4}, "percent_of_heat_by_branch": {"1": 21, "2": 25, "3": 27, "4": 2, "5": 1, "6": 2, "7 to 30": 23}, "modes_that_carry_the_most_heat": [{"branch": 3, "at": "q = (1/11, 0, 0)", "equivalent_wavevectors": 6, "frequency_cm-1": 41, "speed_km_per_s": 7.1, "lifetime_ps": 42, "percent_of_heat": 6.1}, {"branch": 1, "at": "q = (1/11, 0, 0)", "equivalent_wavevectors": 6, "frequency_cm-1": 22, "speed_km_per_s": 3.9, "lifetime_ps": 86, "percent_of_heat": 3.8}, {"branch": 2, "at": "q = (1/11, 0, 1/3)", "equivalent_wavevectors": 6, "frequency_cm-1": 36, "speed_km_per_s": 4.0, "lifetime_ps": 70, "percent_of_heat": 3.3}, {"branch": 3, "at": "q = (0, 0, 1/3)", "equivalent_wavevectors": 2, "frequency_cm-1": 45, "speed_km_per_s": 6.6, "lifetime_ps": 48, "percent_of_heat": 2.8}, {"branch": 1, "at": "q = (0, 1/11, 1/3)", "equivalent_wavevectors": 6, "frequency_cm-1": 35, "speed_km_per_s": 3.9, "lifetime_ps": 56, "percent_of_heat": 2.5}, {"branch": 2, "at": "q = (1/11, 0, 0)", "equivalent_wavevectors": 6, "frequency_cm-1": 22, "speed_km_per_s": 3.9, "lifetime_ps": 53, "percent_of_heat": 2.3}, {"branch": 3, "at": "q = (1/11, 0, 1/3)", "equivalent_wavevectors": 6, "frequency_cm-1": 60, "speed_km_per_s": 6.6, "lifetime_ps": 15, "percent_of_heat": 1.9}, {"branch": 3, "at": "q = (0, 1/11, 1/3)", "equivalent_wavevectors": 6, "frequency_cm-1": 58, "speed_km_per_s": 6.3, "lifetime_ps": 16, "percent_of_heat": 1.9}], "heat_capacity_weighted_anharmonic_linewidth_percent_of_frequency": 1.9, "cubic_forces_at_classical_thermal_displacements_percent_of_harmonic": 16, "four_phonon_percent_of_heat_carrying_phonons_scattering": 3, "tunnelling_percent_of_conductivity": 5}, "ground_state": {"method": "r²SCAN", "program": "dft", "energy_above_hull_meV_per_atom": 17, "magnetic_order": "none"}, "notes_on_the_results": {"notes": ["The conductivity would be 3% higher without four-phonon scattering, and unchanged in the relaxation-time approximation.", "Our own correction for the longest sound waves, which phono3py's mesh samples poorly, gives 11% of the conductivity.", "Tunnelling isn't calculated again for the mean values without four-phonon scattering, with one isotope of each element and in grains, but is held at 0.40 W/(m K).", "By the fitted force constants, the lowest optical mode at Γ is 148 cm⁻¹, with 100% of its kinetic energy on Ca; and the lowest mode of the waves that double the cell, at q = (0, 1/2, 1), is 91 cm⁻¹, with 89% of its kinetic energy on Ca and 11% on N.", "A separate calculation of its harmonic spectrum, by frozen waves, found no imaginary mode at its own wavevectors.", "The remaining notes are on the crystal's structure and ground state.", "The crystal lies 17 meV per atom above another structure of this formula, one from the Materials Project in space group Ia-3."]}, "run_times": {"this_property": ["Drawing of randomly displaced supercells: 1 s on 4 vCPUs (Intel Xeon).", "r²SCAN single point, 76 runs: from 10 s (50 atoms, 6 k-points) to 36 s (50 atoms, 3×3×3 k-mesh) on 16 vCPUs (AMD EPYC), summing to 18 min.", "r²SCAN single point, 24 runs: from 13 s (30 atoms, 12 k-points) to 28 s (40 atoms, 9 k-points) on 4 vCPUs (AMD EPYC), summing to 8.5 min.", "r²SCAN DFPT permittivity and Born charges with their ground state (10 atoms, 5×5×5 k-mesh, further k-points of its own for the field's response): 15 s on 16 vCPUs (AMD EPYC).", "phono3py and FourPhonon, phonon Boltzmann transport with three-phonon scattering and randomly sampled four-phonon processes, after a fit of force constants to given forces (10 atoms, 1,089 three-phonon q-points): 4.4 min on 16 vCPUs (AMD EPYC).", "Together these used 6.5 vCPU-hours."]}}